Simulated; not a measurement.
{"material": "amorphous Al₆₅Ca₁₉B₁₆ oxynitride with 38% N", "nominal_atomic_percent": {"Al": 29.81, "B": 7.34, "Ca": 8.71, "N": 20.57, "O": 33.57}, "how_its_cells_were_made": "The learned potential PET-MAD-S 1.6 cooled 6 melts of about 98 atoms (starting temperature 3300 to 3900 K) at 90 to 110 K/ps, with its pressure corrected to DFT's, to 45% of their starting temperature, and then to 300 K in a few ps. VASP, in r²SCAN+rVV10 without spin, then relaxed each glass's atoms and volume at 0 K. Springs kept the hot anions from pairing. So fast a quench leaves more disorder than a real glass has, and the composition may really crystallise or unmix.", "cell": "Number 3 of 6. One cell's values scatter about the glass's.", "atoms_in_the_cell": {"Al": 29, "B": 7, "Ca": 9, "N": 20, "O": 33}, "structure": {"method": "A learned potential's quench, last relaxed in r²SCAN+rVV10 by our DFT code.", "cubic_cell_side_angstrom": 10.611, "positions_angstrom": {"Al": [[7.1, 4.1, 7.85], [7.38, 7.29, 7.14], [2.03, 4.04, 10.14], [1.91, 7.26, 9.41], [5.73, 1.56, 6.37], [4.82, 10.26, 0.42], [4.42, 2.77, 1.24], [8.21, 0.34, 7.58], [5.4, 8.63, 5.39], [7.3, 6.64, 4.18], [0.27, 2.41, 4.71], [1.85, 9.41, 1.67], [9.71, 0.21, 0.79], [1.63, 4.27, 6.72], [5.97, 7.43, 1.1], [3.4, 9.32, 7.96], [8.13, 9.56, 5.47], [7.48, 9.37, 10.03], [1.71, 4.05, 2.59], [6.27, 1.76, 9.48], [10.29, 7.99, 10.59], [1.42, 6.51, 1.22], [6.94, 9.17, 2.68], [3.21, 2.26, 4.49], [6.69, 4.59, 0.27], [8.3, 0.98, 3.24], [8.68, 6.11, 2.1], [10.27, 7.96, 7.22], [4.01, 8.34, 3.28]], "B": [[5.54, 9.01, 8.29], [5.42, 0.51, 3.89], [9.55, 5.29, 6.91], [6.76, 1.25, 1.62], [6.36, 6.68, 9.04], [9.66, 2.86, 7.15], [2.14, 7.13, 6.76]], "Ca": [[0.23, 0.03, 8.6], [4.71, 5.34, 6.24], [4.45, 5.35, 2.99], [1.74, 1.55, 1.26], [9.27, 3.08, 0.03], [3.08, 2.03, 8.07], [7.68, 3.71, 4.6], [1.86, 9.9, 5.24], [0.61, 6.26, 4.48]], "N": [[3.25, 3.02, 2.74], [7.27, 7.32, 2.47], [9.24, 9.52, 6.97], [8.86, 4.08, 7.18], [4.64, 1.19, 4.91], [5.38, 9.63, 3.74], [8.24, 1.22, 1.4], [2.85, 7.58, 7.96], [1.1, 7.9, 6.12], [1.51, 8.16, 0.4], [6.42, 5.87, 7.82], [9.23, 9.37, 10.42], [6.44, 1.21, 3.06], [4.98, 9.25, 7.02], [7.07, 3.39, 9.53], [5.62, 1.38, 0.63], [6.71, 8.21, 8.68], [6.32, 9.27, 0.88], [6.29, 6.3, 10.36], [7.15, 7.98, 5.47]], "O": [[0.27, 2.76, 6.47], [8.9, 5.83, 3.89], [6.19, 5.33, 4.47], [0.05, 1.31, 10.37], [9.25, 1.73, 7.8], [0.96, 3.76, 0.97], [8.19, 4.68, 1.25], [0.14, 7.5, 8.91], [0.19, 5.29, 6.47], [2.04, 5.79, 2.66], [9.24, 1.96, 4.3], [4.62, 9.53, 9.34], [1.63, 1.36, 4.43], [8.32, 9.87, 3.71], [9.03, 6.6, 7.06], [0.42, 10.42, 1.92], [7.31, 0.31, 9.1], [1.72, 3.84, 8.45], [4.41, 7.36, 1.9], [2.99, 3.3, 5.98], [5.42, 4.18, 1.38], [3.26, 2.8, 10.45], [3.21, 10.41, 1.09], [2.25, 10.58, 7.66], [4.32, 7.38, 4.74], [2.14, 5.77, 10.36], [2.35, 8.85, 3.26], [10.18, 6.67, 1.27], [7.2, 0.44, 6.13], [6.35, 3.24, 6.43], [5.2, 1.56, 8.07], [2.5, 5.84, 6.28], [0.65, 3.91, 3.94]]}}, "density": {"method": "The volume that VASP's r²SCAN+rVV10 gave after the learned potential's quench.", "known_error": "It was 4% from the measured density (root mean square) in 45 oxide glasses and dense films.", "g_per_cm3": 2.82}, "thermal_conductivity": {"method": "Calculated by the harmonic theory of Allen and Feldman, in r²SCAN+rVV10 without spin, by our plane-wave PAW DFT code. That relaxed the cell's atoms again at its volume, to 0.003 eV/Å, and found its force constants by perturbation theory, at 500 eV and Γ. They were interpolated to 4×4×4 wavevectors, with the long-ranged forces of the Born charges. A mode's diffusivity sums its couplings to the others by the heat flux, and we gave that sum's delta function a Gaussian's standard deviation of 1.5 meV, which is four spacings of the lower half of the modes. The modes have Bose–Einstein statistics, and the structure is frozen at every temperature. Anharmonicity, the long free paths of sound waves, any electrons' heat and a film's interfaces are left out.", "known_error": "It usually reads low, and it failed its check on films. For about 55 bulk oxide glasses at room temperature, it gave a median 0.8 of the measured value, and 0.65 to 1.1 for eight in ten. About a quarter of those were measured as diffusivities, which we multiplied by our own heat capacities. For 19 oxide and nitride films the median was 0.8 too, but that range was 0.5 to 1.6, and it predicted the changes between one laboratory's films no better than assuming none. In–Zn and In–Ga–Zn oxides read 0.45 to 0.75, and no oxide of Hf or Zr could be checked. Other temperatures are nearly unchecked, and the cold values can be much lower still, as Si₃N₄'s was at 100 K.", "at_300_k_w_per_m_k": 1.11, "along_x_y_and_z_at_300_k_w_per_m_k": [1.06, 1.13, 1.14], "by_temperature_w_per_m_k": {"100 K": 0.474, "150 K": 0.717, "200 K": 0.892, "250 K": 1.02, "300 K": 1.11, "400 K": 1.23, "500 K": 1.29, "600 K": 1.33}}, "dielectric_response": {"method": "Perturbation theory in r²SCAN+rVV10 by our DFT code, on a shifted 2×2×2 mesh, with the ions' part from the harmonic modes at Γ. One soft mode can dominate that part in a cell.", "known_error": "These weren't themselves checked against measurements. In 356 oxide cells both constants were a median 2% above those of a method in VASP, whose static constant erred by about 25% against measured oxides. That one was 1.6 to 1.8 times too high for five of nine films with much La or Zr, and only 0.4 to 0.6 of the four highest measured constants, those of Nb₂O₅, SrTa₂O₆, LaLuO₃ and a bismuth borate.", "electronic_dielectric_constant": 3.2, "static_dielectric_constant": 8.86, "mean_born_charges_e": {"Al": 2.53, "B": 1.97, "Ca": 2.39, "N": -2.2, "O": -1.96}}, "run_times": ["r²SCAN+rVV10 relaxation, perturbation theory with a field and Allen–Feldman sums in our DFT code (98 atoms): 366 s on 16 vCPUs (AMD EPYC)."]}